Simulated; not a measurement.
{"formula": "Ca6PtAu5", "space_group": "Cmmm", "property": "electric field gradients and quadrupole couplings", "method": {"name": "r²SCAN", "program": "dft", "known_error": "In our tests on 74 crystals, 83 quadrupole couplings of various elements lay typically 10% from the measured ones, and within 25% four times in five, though small ones can be far off."}, "notes": ["Spin–orbit coupling is left out, which can move the gradients at and beside Pt and Au. In our tests it moved some heavy elements' by next to nothing, and Bi's in Bi₂Se₃ by over half."], "caution": "Some of these results are doubtful; see the notes after them.", "structure": {"cell": {"a": 5.056, "b": 15.163, "c": 7.182}, "sites": [["Ca", "4k", 0, 0, 0.243], ["Ca", "8n", 0, 0.3366, 0.2467], ["Pt", "2b", 0.5, 0, 0], ["Au", "2c", 0.5, 0, 0.5], ["Au", "4i", 0, 0.1688, 0], ["Au", "4j", 0, 0.1678, 0.5]], "relaxed_in": "r²SCAN", "starting_structure": "a calculated one from the Alexandria database"}, "values": {"sites": null}, "ground_state": {"method": "r²SCAN", "program": "dft", "energy_above_hull_meV_per_atom": 40, "magnetic_order": "none"}, "notes_on_the_results": {"notes": ["The gradients are for atoms at rest. Vzz is the tensor's principal value of largest size, in 10²¹ V/m², and η its asymmetry. C_Q is the size of eQVzz/h, for ¹⁹⁷Au, which has spin 3/2 and Q = +547 mb (Stone, IAEA, INDC(NDS)-0833, 2021). A site's number counts its element's sites in the structure's order. None is given as a value, since a gradient at Au didn't settle.", "At Au1, Vzz = −2.02 along a and η = 0.07, so ¹⁹⁷Au has C_Q = 26.7 MHz and its NQR line at 13.4 MHz. A coarser mesh of k-points changes it by 5%.", "At Au2, Vzz = −1.51 along c and η = 0.27, so ¹⁹⁷Au has C_Q = 19.9 MHz and its NQR line at 10.1 MHz. A coarser mesh of k-points changes it by 7%.", "The gradient at Au3 didn't settle, since its Vzz of about +0.87 changes by 0.24 on a coarser mesh of k-points.", "By Löwdin's projections, Au1's d orbitals hold 9.71 electrons, and dxy + dx²−y² − (dxz + dyz)/2 − dz² is −0.01, with z along the axis of Vzz; Au2's d orbitals hold 9.70 electrons, and dxy + dx²−y² − (dxz + dyz)/2 − dz² is 0.00, with z along the axis of Vzz. These counts move charge from anions to cations, so they compare only between sites with like neighbours, and to about 0.03 electron. A positive imbalance makes Vzz more positive, but uneven p orbitals, which aren't counted, often outweigh it.", "Vzz at other sites: Ca1 +0.42, Ca2 −0.37, Pt −0.84.", "At another element's site that isn't called unsure, a coarser mesh of k-points may change the gradient by up to a quarter, or by 0.04 × 10²¹ V/m² where it is small."]}, "run_times": {"this_property": ["r²SCAN single point with electric field gradients, 2 runs (12 atoms, 800 eV cutoff): 25 s (320 k-points) and 39 s (648 k-points) on 16 vCPUs (AMD EPYC).", "r²SCAN single point (12 atoms, 320 k-points): 16 s on 16 vCPUs (AMD EPYC).", "Together these used 21 vCPU-minutes."]}}